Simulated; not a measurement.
{"formula": "C13H17ClN2O", "space_group": "P-1", "property": "Bader charges", "method": {"name": "r²SCAN+rVV10, with Bader's analysis of the density", "program": "our DFT code", "known_error": "In our tests on over 100 crystals, our DFT code's and VASP's mean charges of an element differed by 0.01 e in the median, and by about 0.3 e at most, in perchlorates, where our DFT code's match a calculation with all the electrons."}, "notes": ["Sites are numbered by element in the order of the structure's list, and are given only where an element's atoms differ by 0.05 e or more.", "A Bader charge is not an oxidation state: in a salt it's usually smaller, and in an alloy it also counts how the atoms share the space.", "Our own script averages the atoms' charges, and gives any maximum of the density on a bond between two like atoms of a non-metal or metalloid to those atoms.", "The remaining notes are on the crystal's structure and ground state.", "In a crystal of molecules, the gap in r²SCAN+rVV10 was typically 35 to 45% narrower than by G₀W₀ in our tests."], "values": {"mean_charges_e": {"C": 0.21, "H": 0.1, "O": -1.12, "N": -1.31, "Cl": -0.77}, "charges_of_unlike_sites_e": {"C1": 0.49, "C2": 0.43, "C3": 0.0, "C4": 0.02, "C5": 1.27, "C6": -0.01, "C7": -0.02, "C8": -0.05, "C9": 0.34, "C10": 0.34, "C11": -0.02, "C12": -0.02, "C13": -0.03, "H1": 0.07, "H2": 0.03, "H3": 0.04, "H4": 0.52, "H5": 0.52, "H6": 0.08, "H7": 0.07, "H8": 0.05, "H9": 0.04, "H10": 0.04, "H11": 0.02, "H12": 0.03, "H13": 0.0, "H14": 0.05, "H15": 0.09, "H16": 0.07, "H17": 0.07}, "mean_basin_volumes_Å3": {"C": 9.1, "H": 6.2, "O": 13.5, "N": 13.5, "Cl": 33.9}}, "structure": {"cell": {"a": 6.851, "b": 8.276, "c": 11.327, "alpha": 70.84, "beta": 85.59, "gamma": 87.82}, "sites": [["C", "2i", 0.0336, 0.098, 0.2633], ["C", "2i", 0.0902, 0.6872, 0.6657], ["C", "2i", 0.0955, 0.5467, 0.6251], ["C", "2i", 0.1058, 0.921, 0.3394], ["C", "2i", 0.1368, 0.1643, 0.1347], ["C", "2i", 0.1924, 0.8935, 0.7479], ["C", "2i", 0.2535, 0.7459, 0.7037], ["C", "2i", 0.2766, 0.4653, 0.6207], ["C", "2i", 0.2711, 0.1761, 0.9403], ["C", "2i", 0.2724, 0.3553, 0.9538], ["C", "2i", 0.3232, 0.9101, 0.3605], ["C", "2i", 0.4324, 0.6635, 0.6993], ["C", "2i", 0.4433, 0.5226, 0.6571], ["H", "2i", 0.0368, 0.499, 0.399], ["H", "2i", 0.0184, 0.8856, 0.4289], ["H", "2i", 0.0706, 0.8305, 0.2921], ["H", "2i", 0.1704, 0.9398, 0.0865], ["H", "2i", 0.1713, 0.4211, 0.1197], ["H", "2i", 0.2292, 0.8711, 0.8444], ["H", "2i", 0.1796, 0.4455, 0.8884], ["H", "2i", 0.184, 0.1749, 0.864], ["H", "2i", 0.2576, 1.0142, 0.6883], ["H", "2i", 0.2872, 0.3547, 0.5889], ["H", "2i", 0.3624, 1.0022, 0.4049], ["H", "2i", 0.3614, 0.7825, 0.4217], ["H", "2i", 0.4117, 0.9345, 0.272], ["H", "2i", 0.4193, 0.1285, 0.9265], ["H", "2i", 0.4201, 0.4051, 0.943], ["H", "2i", 0.4185, 0.5453, 0.3431], ["H", "2i", 0.438, 0.2958, 0.2698], ["O", "2i", 0.0762, 0.219, 0.3263], ["N", "2i", 0.1776, 0.0715, 0.061], ["N", "2i", 0.1883, 0.3242, 0.082], ["Cl", "2i", 0.211, 0.6862, 0.1053]], "relaxed_in": "r²SCAN+rVV10", "starting_structure": "a measured one from the Crystallography Open Database"}, "ground_state": {"method": "r²SCAN+rVV10", "program": "our DFT code", "energy_above_hull_meV_per_atom": 158, "magnetic_order": "none"}, "notes_on_the_results": {"notes": ["The remaining notes are on the crystal's structure and ground state.", "Its volume ends 7% smaller than in the measured structure from which it began. The calculation leaves out thermal and zero-point expansion."]}, "run_times": {"this_property": ["Our DFT code, r²SCAN+rVV10 single point with Bader charges (68 atoms, 72 k-points): 38 s on 16 vCPUs (AMD EPYC)."]}}